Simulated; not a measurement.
{"series": "Crystals in P6/mmm with 2+3 Be and 1 X in the primitive cell: Hall coefficients", "what_changes": "the element X, and at times its site or the structure's type", "about": "These values are gathered from the members' own records, and the series may have further members that aren't given here. A pair of members is compared in the methods that have both. The methods disagree on it if two put it in opposite orders, each by more than any stated margin, and it's otherwise too close to tell if one is within that margin. Signs are counted likewise. A percentage is null where the mean size is within the margin. Agreement between methods doesn't show that they're right.", "quantities": [{"quantity": "the mean weak-field Hall coefficient at 295 K, for equal mean free paths, in 1e-10 m³/C", "methods_and_checks": ["Plane-wave PAW DFT, on perfect crystals at zero pressure, some of which may really be disordered, or stable only at another pressure or temperature. The main method is r²SCAN. Every method takes the main one's 0 K lattice. The transport is semiclassical, and the scattering isn't calculated: all states are assumed to have equal paths. The mean is a third of the Hall tensor's trace, and is negative for electrons. Our Hall coefficients missed their lab check, which was fixed beforehand for equal paths. In 15 nonmagnetic compounds at room temperature, two of them silicides and none an aluminide, the main method's differed from the measured ones by a median 59%, with one sign wrong, and 5 of 14 elements' signs were wrong too. For equal times the compounds' differed by 57%, with no sign wrong. With the phonons' own scattering they differed by 39%, with no sign wrong, in the 14 that gave a value. Most of the measurements are of films or were read off figures, and three doubtful ones were left out. Other studies of three of our worst misses, which we looked for only afterwards, differ from those used by up to tenfold and lie nearer to ours, so these figures may overstate our errors up to twofold."], "members": [{"member": "ScBe5 (P6/mmm)", "r²SCAN": 1.64, "PBEsol": 1.51, "LAK": 1.6, "HSE06": 1.69}, {"member": "ZrBe5 (P6/mmm)", "r²SCAN": 7.29, "PBEsol": 7.88, "LAK": 6.49, "HSE06": 6.85, "r²SCAN with spin–orbit coupling": 7.31}, {"member": "HfBe5 (P6/mmm)", "r²SCAN": 5.43, "PBEsol": 6.05, "LAK": 4.57, "HSE06": 5.13, "r²SCAN with spin–orbit coupling": 5.51}], "agreement": {"margin": 0.05, "all methods": {"on_each_member's_sign": {"agree": 3, "disagree": 0}, "on_each_pair's_order": {"agree": 3, "disagree": 0}}, "PBEsol against r²SCAN": {"on_each_member's_sign": {"agree": 3, "disagree": 0}, "on_each_pair's_order": {"agree": 3, "disagree": 0}, "mean_difference": 0.36, "mean_absolute_difference_as_percent_of_the_mean_size": 9.3, "mean_absolute_difference_in_changes_between_members_as_percent_of_their_mean_size": 13.3}, "LAK against r²SCAN": {"on_each_member's_sign": {"agree": 3, "disagree": 0}, "on_each_pair's_order": {"agree": 3, "disagree": 0}, "mean_difference": -0.567, "mean_absolute_difference_as_percent_of_the_mean_size": 11.8, "mean_absolute_difference_in_changes_between_members_as_percent_of_their_mean_size": 14.5}, "HSE06 against r²SCAN": {"on_each_member's_sign": {"agree": 3, "disagree": 0}, "on_each_pair's_order": {"agree": 3, "disagree": 0}, "mean_difference": -0.23, "mean_absolute_difference_as_percent_of_the_mean_size": 5.5, "mean_absolute_difference_in_changes_between_members_as_percent_of_their_mean_size": 8.7}, "r²SCAN with spin–orbit coupling against r²SCAN": {"on_each_member's_sign": {"agree": 2, "disagree": 0}, "on_each_pair's_order": {"agree": 1, "disagree": 0}, "mean_difference": 0.05, "mean_absolute_difference_as_percent_of_the_mean_size": 0.8, "mean_absolute_difference_in_changes_between_members_as_percent_of_their_mean_size": 3.2}}}, {"quantity": "the mean weak-field Hall coefficient at 295 K, for equal relaxation times, in 1e-10 m³/C", "methods_and_checks": ["Plane-wave PAW DFT, on perfect crystals at zero pressure, some of which may really be disordered, or stable only at another pressure or temperature. The main method is r²SCAN. Every method takes the main one's 0 K lattice. The transport is semiclassical, and the scattering isn't calculated: all states are assumed to have equal times. The mean is a third of the Hall tensor's trace, and is negative for electrons. Our Hall coefficients missed their lab check, which was fixed beforehand for equal paths. In 15 nonmagnetic compounds at room temperature, two of them silicides and none an aluminide, the main method's differed from the measured ones by a median 59%, with one sign wrong, and 5 of 14 elements' signs were wrong too. For equal times the compounds' differed by 57%, with no sign wrong. With the phonons' own scattering they differed by 39%, with no sign wrong, in the 14 that gave a value. Most of the measurements are of films or were read off figures, and three doubtful ones were left out. Other studies of three of our worst misses, which we looked for only afterwards, differ from those used by up to tenfold and lie nearer to ours, so these figures may overstate our errors up to twofold."], "members": [{"member": "ScBe5 (P6/mmm)", "r²SCAN": 1.67, "PBEsol": 1.66, "LAK": 1.68, "HSE06": 1.8}, {"member": "ZrBe5 (P6/mmm)", "r²SCAN": 8.87, "PBEsol": 9.28, "LAK": 8.55, "HSE06": 8.93, "r²SCAN with spin–orbit coupling": 8.93}, {"member": "HfBe5 (P6/mmm)", "r²SCAN": 7.53, "PBEsol": 8.02, "LAK": 7.06, "HSE06": 7.61, "r²SCAN with spin–orbit coupling": 7.62}], "agreement": {"margin": 0.05, "all methods": {"on_each_member's_sign": {"agree": 3, "disagree": 0}, "on_each_pair's_order": {"agree": 3, "disagree": 0}}, "PBEsol against r²SCAN": {"on_each_member's_sign": {"agree": 3, "disagree": 0}, "on_each_pair's_order": {"agree": 3, "disagree": 0}, "mean_difference": 0.297, "mean_absolute_difference_as_percent_of_the_mean_size": 5.0, "mean_absolute_difference_in_changes_between_members_as_percent_of_their_mean_size": 6.9}, "LAK against r²SCAN": {"on_each_member's_sign": {"agree": 3, "disagree": 0}, "on_each_pair's_order": {"agree": 3, "disagree": 0}, "mean_difference": -0.26, "mean_absolute_difference_as_percent_of_the_mean_size": 4.4, "mean_absolute_difference_in_changes_between_members_as_percent_of_their_mean_size": 6.7}, "HSE06 against r²SCAN": {"on_each_member's_sign": {"agree": 3, "disagree": 0}, "on_each_pair's_order": {"agree": 3, "disagree": 0}, "mean_difference": 0.09, "mean_absolute_difference_as_percent_of_the_mean_size": 1.5, "mean_absolute_difference_in_changes_between_members_as_percent_of_their_mean_size": 1.0}, "r²SCAN with spin–orbit coupling against r²SCAN": {"on_each_member's_sign": {"agree": 2, "disagree": 0}, "on_each_pair's_order": {"agree": 1, "disagree": 0}, "mean_difference": 0.075, "mean_absolute_difference_as_percent_of_the_mean_size": 0.9, "mean_absolute_difference_in_changes_between_members_as_percent_of_their_mean_size": 2.2}}}, {"quantity": "the transverse magnetoresistance at 295 K, in 10 T and for a path of 10 nm, in %", "methods_and_checks": ["Plane-wave PAW DFT, on perfect crystals at zero pressure, some of which may really be disordered, or stable only at another pressure or temperature. The main method is r²SCAN. Every method takes the main one's 0 K lattice. The transport is semiclassical, and the scattering isn't calculated: all states are assumed to have equal paths. It's a mean over three axes at right angles, and has no lab check."], "members": [{"member": "ScBe5 (P6/mmm)", "r²SCAN": 1.6, "PBEsol": 1.6, "LAK": 1.5, "HSE06": 1.5}, {"member": "ZrBe5 (P6/mmm)", "r²SCAN": 1.8, "PBEsol": 1.9, "LAK": 1.8, "HSE06": 1.7, "r²SCAN with spin–orbit coupling": 1.7}, {"member": "HfBe5 (P6/mmm)", "r²SCAN": 1.6, "PBEsol": 1.7, "LAK": 1.6, "HSE06": 1.6, "r²SCAN with spin–orbit coupling": 1.5}], "agreement": {"margin": 0.01, "all methods": {"on_each_member's_sign": {"agree": 3, "disagree": 0}, "on_each_pair's_order": {"agree": 2, "disagree": 0, "too_close_to_tell": 1}}, "PBEsol against r²SCAN": {"on_each_member's_sign": {"agree": 3, "disagree": 0}, "on_each_pair's_order": {"agree": 2, "disagree": 0, "too_close_to_tell": 1}, "mean_difference": 0.0667, "mean_absolute_difference_as_percent_of_the_mean_size": 4.0, "mean_absolute_difference_in_changes_between_members_as_percent_of_their_mean_size": 50.0}, "LAK against r²SCAN": {"on_each_member's_sign": {"agree": 3, "disagree": 0}, "on_each_pair's_order": {"agree": 2, "disagree": 0, "too_close_to_tell": 1}, "mean_difference": -0.0333, "mean_absolute_difference_as_percent_of_the_mean_size": 2.0, "mean_absolute_difference_in_changes_between_members_as_percent_of_their_mean_size": 50.0}, "HSE06 against r²SCAN": {"on_each_member's_sign": {"agree": 3, "disagree": 0}, "on_each_pair's_order": {"agree": 2, "disagree": 0, "too_close_to_tell": 1}, "mean_difference": -0.0667, "mean_absolute_difference_as_percent_of_the_mean_size": 4.0, "mean_absolute_difference_in_changes_between_members_as_percent_of_their_mean_size": 50.0}, "r²SCAN with spin–orbit coupling against r²SCAN": {"on_each_member's_sign": {"agree": 2, "disagree": 0}, "on_each_pair's_order": {"agree": 1, "disagree": 0}, "mean_difference": -0.1, "mean_absolute_difference_as_percent_of_the_mean_size": 5.9, "mean_absolute_difference_in_changes_between_members_as_percent_of_their_mean_size": 0.0}}}]}